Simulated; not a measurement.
{"formula": "KNOF2", "space_group": "Pnma", "property": "elastic stiffness", "method": {"name": "r²SCAN, from the stresses under strains of about 1% with the atoms relaxed, at 0 K", "program": "dft", "known_error": "In our tests of r²SCAN on semiconductors and insulators without moments, the bulk modulus was typically 6% from the measured one (167 crystals), and the shear modulus 4%, mostly too high (57)."}, "notes": ["The constants are the independent ones, in Voigt's notation, with x along a and y in the plane of a and b.", "The first three moduli are a polycrystal's, as Hill's means of Reuss's and Voigt's bounds, and they give the sound speeds and the Debye temperature. The hydrostatic bulk modulus is a single crystal's, in the limit of zero pressure. The minimum conductivity is Cahill's estimate of what vibrations alone would carry in the same solid fully disordered, at high temperature, and isn't the crystal's.", "An elastically stable crystal can still have unstable vibrations.", "The remaining notes are on the crystal's structure and ground state.", "The gap in r²SCAN is typically 20 to 30% too narrow, by our tests."], "caution": "The crystal's structure or ground state is in some doubt; see the notes after the results.", "values": {"bulk_modulus_GPa": 19.1, "shear_modulus_GPa": 8.8, "young_modulus_GPa": 22.9, "poisson_ratio": 0.3, "elastically_stable": true, "elastic_constants_GPa": {"C11": 23.9, "C12": 17.8, "C13": 12.3, "C22": 48.8, "C23": 13.7, "C33": 23.0, "C44": 9.7, "C55": 7.1, "C66": 12.9}, "density_g_per_cm3": 2.27, "hydrostatic_bulk_modulus_GPa": 17.8, "bulk_modulus_bounds_GPa": [17.8, 20.4], "shear_modulus_bounds_GPa": [8.3, 9.4], "universal_anisotropy_index": 0.84, "bulk_over_shear_modulus": 2.16, "young_moduli_along_x_y_z_GPa": [14.6, 34.3, 16.1], "linear_compressibilities_along_x_y_z_per_TPa": [24.7, 3.59, 28.1], "longitudinal_sound_speed_km_per_s": 3.69, "transverse_sound_speed_km_per_s": 1.97, "mean_sound_speed_km_per_s": 2.2, "debye_temperature_K": 262, "minimum_lattice_thermal_conductivity_W_per_m_K": 0.68}, "structure": {"cell": {"a": 6.838, "b": 6.279, "c": 7.309}, "sites": [["K", "4c", 0.1152, 0.25, 0.1172], ["N", "4c", 0.0191, 0.25, 0.7117], ["O", "4c", 0.0485, 0.25, 0.5628], ["F", "8d", 0.1739, 0.0186, 0.8156]], "relaxed_in": "r²SCAN", "starting_structure": "a calculated one from the Materials Project"}, "ground_state": {"method": "r²SCAN", "program": "dft", "energy_above_hull_meV_per_atom": 0, "magnetic_order": "none"}, "notes_on_the_results": {"notes": ["The remaining notes are on the crystal's structure and ground state.", "The crystal's relaxation moved far from the starting structure."]}, "run_times": {"this_property": ["r²SCAN relaxation in a fixed cell for the elastic constants, 7 runs (20 atoms, 72 k-points): from 13 s (3 steps) to 22 s (6 steps) on 16 vCPUs (AMD EPYC), summing to 1.9 min."]}}